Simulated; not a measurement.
{"formula": "CaMnAs2", "space_group": "P4/nmm", "property": "Bader charges", "method": {"name": "r²SCAN, with Bader's analysis of the density", "program": "our DFT code", "known_error": "In our tests on over 100 crystals, our DFT code's and VASP's mean charges of an element differed by 0.01 e in the median, and by about 0.3 e at most, in perchlorates, where our DFT code's match a calculation with all the electrons."}, "notes": ["Sites are numbered by element in the order of the structure's list, and are given only where an element's atoms differ by 0.05 e or more.", "A Bader charge is not an oxidation state: in a salt it's usually smaller, and in an alloy it also counts how the atoms share the space.", "Our own script averages the atoms' charges, and gives any maximum of the density on a bond between two like atoms of a non-metal or metalloid to those atoms.", "Electrons between the atoms, as in an electride, count as an atom's unless the density has a maximum there.", "The remaining notes are on the crystal's structure and ground state.", "r²SCAN can give a metal moments that are too large, or that the real one lacks, and can choose the wrong order."], "structure": {"origin_choice": 2, "cell": {"a": 3.975, "c": 10.65}, "sites": [["Ca", "2c", 0.25, 0.25, 0.2813], ["Mn", "2a", 0.75, 0.25, 0], ["As", "2b", 0.75, 0.25, 0.5], ["As", "2c", 0.25, 0.25, 0.8528]], "relaxed_in": "r²SCAN", "starting_structure": "a calculated one from the Alexandria database"}, "values": {"mean_charges_e": {"Ca": 1.43, "Mn": 0.7, "As": -1.07}, "charges_of_unlike_sites_e": {"As1": -0.67, "As2": -1.46}, "mean_basin_volumes_Å3": {"Ca": 14.0, "Mn": 13.4, "As": 28.4}}, "ground_state": {"method": "r²SCAN", "program": "our DFT code", "energy_above_hull_meV_per_atom": 25, "magnetic_order": "antiferromagnetic"}, "run_times": {"this_property": ["Our DFT code, r²SCAN single point with Bader charges (8 atoms, 588 k-points, spin-polarised): 79 s on 4 vCPUs (AMD EPYC)."]}}